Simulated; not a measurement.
{"formula": "Eu2CuO4", "space_group": "I4/mmm", "property": "Mössbauer parameters", "of": {"nucleus": "151Eu"}, "method": {"name": "r²SCAN", "program": "dft", "known_error": "In our tests its isomer shifts missed 26 measured ones by 1.3 mm/s on average, of a range of 14."}, "notes": ["The parameters are for atoms at rest. Velocities are for the γ ray of 21.54 keV. They are calculated without the U, on the structure and in the magnetic order that r²SCAN+U gave. The coupling is eQVzz, for the ground level's tabulated quadrupole moment Q of +903 mb (Stone, IAEA, INDC(NDS)-0833, 2021).", "The isomer shift is against EuF₃, from the density at the nucleus by a straight line that is fitted to the measured shifts of 26 sites. It spreads the shifts of Eu(II) about half as widely again as they are measured. For Eu(III) it has held only in oxides and a fluoride. Beside Cl and Br, r²SCAN left that ion partly divalent, and its shift 4 mm/s too low. We haven't compared this nucleus's calculated couplings with measured ones.", "Spin–orbit coupling is left out, which can move the gradients at and beside Eu. In our tests it moved some heavy elements' by next to nothing, and Bi's in Bi₂Se₃ by over half.", "The gradients are those of the magnetic state, whose order, uneven filling of the orbitals or slight distortion can give a site a gradient or an asymmetry that the structure's symmetry forbids.", "The line was fitted to shifts from −13.6 to +0.8 mm/s, so one outside that range may be further off.", "The remaining notes are on the crystal's structure and ground state.", "r²SCAN puts Eu's filled 4f levels too high, which narrows the gap of a compound of divalent Eu or closes it, and its volume can be 5% too small. It also binds trivalent Eu too weakly, by about 0.6 eV for each Eu atom beyond its usual error, in our test against measurement.", "Beside the open 4f shell of trivalent Ce, Eu or Yb, the gap in r²SCAN+U usually opens at the 4f levels, and was 4 to 8 times too narrow in our tests on five oxides.", "r²SCAN+U can choose the wrong magnetic order, or give one to a crystal that really has none."], "caution": "The crystal's structure or ground state is in some doubt; see the notes after the results.", "structure": {"cell": {"a": 3.893, "c": 11.911}, "sites": [["Eu", "4e", 0, 0, 0.3516], ["Cu", "2a", 0, 0, 0], ["O", "4c", 0, 0.5, 0], ["O", "4d", 0, 0.5, 0.25]], "relaxed_in": "r²SCAN+U (U = 3 eV on Cu)", "starting_structure": "a calculated one from the Materials Project"}, "values": {"sites": {"Eu": {"isomer_shift_mm_per_s": 1.5, "quadrupole_coupling_mm_per_s": null}}}, "ground_state": {"method": "r²SCAN+U", "program": "dft", "energy_above_hull_meV_per_atom": 0, "magnetic_order": "antiferromagnetic"}, "notes_on_the_results": {"notes": ["At Eu the calculation gives a quadrupole coupling eQVzz of +3.35 mm/s, from Vzz = +2.67 along c and η = 0.01, with Vzz in 10²¹ V/m².", "No quadrupole coupling is given as a value, since the f shell isn't half full, and this calculation can't be relied on for which of its orbitals are filled.", "No hyperfine field is given, since in our tests at Eu and Gd its contact part was 3 to 8 times the whole measured field.", "The remaining notes are on the crystal's structure and ground state.", "Its Eu has a moment of about 6 μB, which marks it as trivalent, or nearly so. The real trivalent ion has no moment in its ground state, since its orbital moment, which is left out here, cancels its spin. r²SCAN+U also puts its one empty majority-spin 4f level at or just above the Fermi level, which closes any real gap or makes it far too narrow.", "The electrons with a U may settle in several states, and this is the lowest that a search found in this cell."]}, "run_times": {"this_property": ["r²SCAN single point (14 atoms, 48 k-points, spin-polarised): 30 s on 4 vCPUs (AMD EPYC).", "r²SCAN single point (14 atoms, 200 k-points, spin-polarised): 24 s on 16 vCPUs (AMD EPYC).", "r²SCAN single point with electric field gradients (14 atoms, 200 k-points, spin-polarised): 27 s on 16 vCPUs (AMD EPYC).", "Together these used 16 vCPU-minutes."]}}